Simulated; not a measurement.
{"formula": "La2YAu2", "space_group": "P4/mbm", "property": "relaxed structure and formation energy", "method": {"name": "r²SCAN", "program": "our DFT code", "known_error": "On alloys and other crystals with few anions or none in our tests, it missed measured formation enthalpies by 0.05 eV per atom and volumes by 1.5% on average. Its competing phases and elements may have used any of our builds. Put on one zero, their energies agreed within 0.13 meV per atom in nine of ten, but about one magnetic run in fifty ended in another state."}, "notes": ["The values with spin–orbit coupling rest on a further run, with no atom moved. All the others leave it out. In our tests on six compounds, our DFT code and VASP differed by 0.01 eV per atom on average in the coupling's effect on the formation energy.", "The hull is built from a list of measured and predicted phases of these elements, in the same method. Most of those were relaxed by a learned potential and then loosely by DFT, which in a few left the potential's cell as it was.", "In our tests the cohesive energies of 22 transition metals missed by 0.4 eV per atom on average, and a compound carries its elements' errors in proportion.", "The states at the Fermi level are averaged over about 0.1 eV.", "The formation energy is relative to double hcp La, hcp Y (ferromagnetic in r²SCAN, unlike the real metal; the moments lower that metal by about 40 meV per Y atom) and fcc Au.", "Our list of phases has no other structure of this formula, so none was compared."], "structure": {"cell": {"a": 8.395, "c": 4.006}, "sites": [["La", "4g", 0.1658, 0.6658, 0], ["Y", "2b", 0, 0, 0.5], ["Au", "4h", 0.3677, 0.8677, 0.5]], "relaxed_in": "r²SCAN", "before_relaxation": {"source": "a calculated one from the Alexandria database", "space_group": "P4/mbm", "cell": {"a": 8.426, "c": 4}, "sites": [["La", "4g", 0.1668, 0.6668, 0], ["Y", "2b", 0, 0, 0.5], ["Au", "4h", 0.3686, 0.8686, 0.5]]}}, "values": {"formation_energy_eV_per_atom": -0.724, "energy_above_hull_meV_per_atom": 38, "cohesive_energy_eV_per_atom": 4.49, "band_gap_eV": 0.0, "states_at_fermi_level_per_eV_per_atom": 1.01, "unenhanced_sommerfeld_coefficient_mJ_per_K2_per_mol_of_atoms": 2.39, "density_g_per_cm3": 8.95, "volume_Å3_per_atom": 28.23, "magnetic_order": "none", "formation_energy_with_spin_orbit_eV_per_atom": -0.753, "band_gap_with_spin_orbit_eV": 0.0, "states_at_fermi_level_with_spin_orbit_per_eV_per_atom": 0.98, "dimensions_of_bonding": 3, "is_polar": false, "nearest_neighbours_Å": {"La–Au": 3.12, "Y–Au": 3.28}, "neighbours": {"La": "6 Au (2 at 3.12 and 4 at 3.22 Å), 4 Y at 3.72 Å and 3 La (1 at 3.94 and 2 at 4.01 Å)", "Y": "4 Au at 3.28 Å, 8 La at 3.72 Å and 2 Y at 4.01 Å", "Au": "6 La (2 at 3.12 and 4 at 3.22 Å), 1 Au at 3.14 Å and 2 Y at 3.28 Å"}, "lowest_mixture_of_other_formulas": [{"formula": "LaAu", "space_group": "Cmcm", "share_of_atoms": 0.4, "formation_energy_eV_per_atom": -0.9, "structure_is_from": "the Materials Project"}, {"formula": "La2Au", "space_group": "Pnma", "share_of_atoms": 0.3, "formation_energy_eV_per_atom": -0.632, "structure_is_from": "the Materials Project"}, {"formula": "Y2Au", "space_group": "Pnma", "share_of_atoms": 0.3, "formation_energy_eV_per_atom": -0.709, "structure_is_from": "the Materials Project"}], "energy_above_that_mixture_meV_per_atom": 38}, "notes_on_the_results": {"notes": ["DFT reaches this structure both by itself and after a learned potential has taken the relaxation's first steps. No distortion of lower symmetry was looked for, except any that an order of spins or orbitals brings, so the crystal may be unstable against one.", "No lower state came from starting with parallel or opposed spins. The first, coarse run had moments, which died in the relaxation."]}, "run_times": {"relaxation_and_ground_state": ["The learned potential PET-MAD, first guess at the structure, which DFT may not use (10 atoms): 13 s on 4 vCPUs (AMD EPYC).", "Our DFT code, r²SCAN single point, 11 runs: from 11 s (10 atoms, 108 k-points, light settings) to 54 s (20 atoms, 54 k-points, spin-polarised, light settings) on 4 vCPUs (AMD EPYC), summing to 4.6 min.", "Our DFT code, r²SCAN single point (20 atoms, 80 k-points, spin-polarised, light settings): 34 s on 16 vCPUs (AMD EPYC).", "Our DFT code, r²SCAN relaxation, 3 runs (10 atoms, spin-polarised): from 12 s (72 k-points, 3 steps) to 87 s (160 k-points, 7 steps) on 16 vCPUs, summing to 1.9 min.", "Our DFT code, r²SCAN single point with band energies (10 atoms, 160 k-points, bands at 103 k-points): 15 s on 16 vCPUs (AMD EPYC).", "Our DFT code, r²SCAN single point with density of states (10 atoms, 64 k-points, 512-point k-mesh for the density of states): 22 s on 4 vCPUs (AMD EPYC).", "Our DFT code, r²SCAN+SOC single point with density of states (10 atoms, 64 k-points, 512-point k-mesh for the density of states): 24 s on 16 vCPUs (AMD EPYC).", "Together these used 70 vCPU-minutes."]}}